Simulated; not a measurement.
{"material": "amorphous Si₅₈N₄₂ at 2.800 g/cm³", "family": "covalent amorphous films", "design": {"base": "Si", "second": "N", "second_percent": 42, "third": null, "third_percent": 0, "fourth": null, "fourth_percent": 0, "packing": 101}, "nominal_atomic_percent": {"N": 42.0, "Si": 58.0}, "method": "One cell of this glass, which learned potentials quenched from the melt and DFT then relaxed. One cell's values scatter about the glass's. Springs hindered gas molecules from forming while it was hot, and where there is Si they also hinder any O from bonding to C or H. The density is an input. So fast a quench leaves far more dangling bonds than a real film has, and the composition may really crystallise or unmix. VASP then calculated the cells in r²SCAN+rVV10 at one k-point, without spin. A cell counts as relaxed if no force is over 0.15 eV/Å. A learned potential proposes how the ions follow a strain or a field, and directions in which it slides are pinned. That can leave one cell's modulus a fifth too high. The moduli are Voigt's averages, an upper bound. Neighbours are counted within 0.4 Å of the sum of their covalent radii but not across four-membered rings, and their means are over the atoms other than hydrogen. The mean bond length averages each kind of bond's median, and leaves out bonds to hydrogen. The formation energy is from the elements' crystals and molecules, whose runs had their own cutoff and k-meshes, with no correction. The electrons' responses are plain r²SCAN's. The spectrum is of independent electrons on a finer mesh, with the empty bands raised by HSE06's shift. The index is at 633 nm, from ε∞ in a finite field, with that spectrum's dispersion. A defect's absorption can pull a cell's index below √ε∞.", "check_against_measurements": {"summary": "Against measurements on deposited films, at their measured densities, this method's mean error, and its root-mean-square error in a change, were: Young's modulus 15% high and 31% (9 cases, and 4 with no value); index 31% high and 76% (10 cases, and 7 with no value); dielectric constant κ 4% low and 23% (13 cases, and 1 with no value). Over amorphous materials of all sorts, they were 1% high and 2% for 50 bond lengths, and 1% high and 13% for 53 coordination numbers. The index did no better than predicting no change. No formation energy or thermal conductivity was compared.", "properties": {"Young's modulus": {"bar": "missed, with an error in a change of 31%, against a bar of 22% and 143% for predicting no change", "least_change_taken_as_resolved": "37%"}, "dielectric constant κ": {"bar": "missed, with an error in a change of 23%, against a bar of 15% and 40% for predicting no change", "least_change_taken_as_resolved": "27%"}, "mean bond length": {"bar": "missed, with an error in a change of 2.7% among films, against a bar of 2% and 22% for predicting no change", "least_change_taken_as_resolved": "4%"}, "mean coordination number": {"bar": "missed, with an error in a change of 13% (15% among films), against a bar of 10% and 69% for predicting no change", "least_change_taken_as_resolved": "17%"}}, "failed": {"refractive index": "an error in a change of 76%, against a bar of 3.5% and 18% for predicting no change"}}, "atoms_in_the_cell": {"N": 42, "Si": 58}, "density_g_per_cm3": 2.8, "youngs_modulus_gpa": 191.241, "mean_coordination": 3.6, "mean_bond_length_angstrom": 1.919, "formation_energy_ev_per_atom": -0.634, "pressure_gpa": 3.35, "static_dielectric_constant": 10.878, "refractive_index": 2.799, "bulk_modulus_gpa": 134.49, "shear_modulus_gpa": 75.709, "electronic_dielectric_constant": 7.059, "hse06_gap_between_levels_at_gamma_ev": 0.766, "failures": [], "structure_from_the_learned_potential": {"cubic_cell_side_angstrom": 10.956, "positions_angstrom": {"N": [[9.555, 10.164, 3.341], [10.025, 10.852, 0.341], [4.574, 3.419, 8.215], [4.46, 2.053, 1.819], [3.059, 2.708, 10.454], [5.231, 6.537, 4.619], [9.697, 6.045, 10.638], [0.37, 7.75, 9.515], [6.016, 2.305, 10.249], [1.025, 4.575, 4.682], [4.45, 7.715, 2.286], [3.343, 5.314, 3.228], [1.792, 3.283, 2.075], [4.534, 0.194, 10.417], [8.141, 3.297, 6.9], [5.491, 3.615, 3.91], [7.924, 4.411, 10.541], [5.871, 0.839, 8.015], [0.679, 5.843, 2.56], [9.428, 8.208, 1.241], [8.245, 5.77, 2.214], [0.948, 0.655, 4.69], [5.049, 9.294, 4.427], [6.231, 7.877, 9.1], [10.239, 1.699, 2.752], [7.746, 5.577, 5.186], [3.595, 4.526, 5.909], [8.588, 3.445, 3.975], [9.896, 3.695, 1.425], [5.479, 10.34, 1.883], [7.692, 7.949, 3.643], [10.078, 4.009, 8.68], [6.831, 8.093, 0.828], [8.625, 1.879, 9.769], [7.386, 2.539, 1.642], [5.301, 0.815, 4.323], [8.773, 8.531, 9.539], [7.075, 7.858, 6.418], [8.32, 5.956, 8.013], [7.204, 10.518, 10.206], [9.251, 1.146, 5.371], [6.033, 5.502, 7.265]], "Si": [[10.114, 9.708, 1.732], [5.764, 3.163, 2.195], [2.294, 10.471, 0.835], [8.7, 5.144, 3.848], [4.367, 10.649, 5.283], [1.285, 8.88, 2.029], [5.816, 2.277, 5.03], [5.258, 8.746, 1.201], [10.286, 0.628, 4.052], [6.884, 6.929, 7.858], [1.773, 4.643, 3.137], [8.899, 2.731, 2.472], [9.87, 7.727, 10.519], [10.104, 0.939, 6.948], [9.172, 2.596, 8.222], [4.64, 3.285, 9.91], [0.832, 4.28, 8.511], [3.266, 3.149, 1.15], [0.37, 8.639, 8.021], [4.443, 4.915, 7.401], [4.927, 4.782, 0.678], [2.32, 7.584, 6.741], [8.001, 7.494, 1.985], [2.733, 1.07, 7.617], [1.453, 6.71, 1.242], [4.857, 2.019, 7.227], [8.088, 9.625, 4.109], [6.87, 7.027, 4.932], [4.271, 7.86, 3.99], [2.057, 10.376, 5.166], [5.98, 0.68, 9.711], [3.871, 9.528, 10.378], [0.274, 2.569, 1.615], [3.317, 6.586, 8.544], [3.663, 6.281, 1.776], [7.613, 4.912, 6.78], [4.678, 8.506, 8.51], [1.165, 1.764, 6.105], [1.758, 2.233, 9.396], [0.17, 7.712, 5.626], [7.534, 2.784, 10.803], [6.015, 10.44, 3.491], [4.357, 0.482, 1.18], [8.132, 2.468, 5.343], [1.925, 8.325, 4.198], [0.571, 0.889, 0.057], [9.359, 9.819, 8.167], [8.975, 5.15, 9.345], [8.984, 5.008, 0.85], [8.849, 0.161, 10.016], [1.358, 6.316, 9.821], [7.229, 8.752, 10.206], [1.84, 4.056, 6.109], [4.488, 4.96, 4.445], [7.734, 9.471, 6.45], [10.872, 5.852, 4.179], [2.266, 9.797, 7.456], [5.647, 10.293, 7.161]]}}, "structure_relaxed_by_dft": {"cubic_cell_side_angstrom": 10.956, "positions_angstrom": {"N": [[9.573, 10.152, 3.357], [10.043, 10.834, 0.324], [4.568, 3.421, 8.206], [4.468, 2.056, 1.835], [3.067, 2.773, 10.456], [5.239, 6.543, 4.62], [9.742, 6.043, 10.641], [0.355, 7.757, 9.468], [6.031, 2.322, 10.229], [1.025, 4.538, 4.664], [4.43, 7.682, 2.278], [3.348, 5.309, 3.234], [1.804, 3.295, 2.056], [4.527, 0.231, 10.441], [8.156, 3.299, 6.883], [5.487, 3.614, 3.936], [7.951, 4.414, 10.541], [5.853, 0.82, 8.023], [0.689, 5.841, 2.556], [9.41, 8.209, 1.231], [8.251, 5.775, 2.213], [0.956, 0.711, 4.685], [5.037, 9.294, 4.432], [6.227, 7.881, 9.106], [10.249, 1.695, 2.735], [7.758, 5.586, 5.181], [3.584, 4.571, 5.917], [8.582, 3.449, 3.961], [9.914, 3.702, 1.427], [5.455, 10.317, 1.908], [7.691, 7.965, 3.652], [10.084, 3.997, 8.679], [6.815, 8.082, 0.842], [8.633, 1.877, 9.759], [7.397, 2.538, 1.635], [5.293, 0.807, 4.33], [8.749, 8.523, 9.538], [7.097, 7.867, 6.427], [8.337, 5.959, 8.021], [7.191, 10.524, 10.234], [9.237, 1.158, 5.346], [6.048, 5.513, 7.271]], "Si": [[10.121, 9.692, 1.733], [5.78, 3.167, 2.212], [2.283, 10.476, 0.878], [8.698, 5.148, 3.838], [4.332, 10.65, 5.288], [1.283, 8.844, 2.026], [5.809, 2.268, 5.043], [5.241, 8.729, 1.206], [10.286, 0.645, 4.048], [6.905, 6.944, 7.869], [1.788, 4.634, 3.134], [8.907, 2.731, 2.464], [9.854, 7.733, 10.504], [10.102, 0.923, 6.921], [9.186, 2.586, 8.203], [4.657, 3.312, 9.909], [0.839, 4.254, 8.493], [3.295, 3.172, 1.157], [0.264, 8.663, 7.979], [4.457, 4.929, 7.41], [5.02, 4.799, 0.677], [2.312, 7.531, 6.786], [7.991, 7.5, 1.991], [2.712, 1.054, 7.631], [1.464, 6.665, 1.215], [4.821, 1.992, 7.243], [8.088, 9.64, 4.115], [6.879, 7.039, 4.943], [4.278, 7.855, 3.98], [2.029, 10.394, 5.135], [5.975, 0.69, 9.718], [3.862, 9.562, 10.401], [0.286, 2.571, 1.602], [3.353, 6.589, 8.583], [3.674, 6.226, 1.76], [7.63, 4.92, 6.777], [4.677, 8.524, 8.544], [1.155, 1.794, 6.131], [1.793, 2.232, 9.399], [0.248, 7.563, 5.702], [7.543, 2.787, 10.798], [6.011, 10.433, 3.501], [4.355, 0.485, 1.207], [8.113, 2.468, 5.324], [1.917, 8.344, 4.204], [0.572, 0.884, 0.057], [9.316, 9.883, 8.136], [9.002, 5.156, 9.344], [9.003, 5.016, 0.851], [8.837, 0.153, 10.006], [1.3, 6.302, 9.803], [7.223, 8.752, 10.221], [1.843, 4.063, 6.11], [4.495, 4.969, 4.451], [7.693, 9.502, 6.451], [10.875, 5.808, 4.163], [2.201, 9.78, 7.354], [5.608, 10.286, 7.159]]}}, "run_times": ["melt and quenches on learned NEPs in LAMMPS, and an anneal on PET-MAD-S 1.6, 6 runs (100 atoms): 3,886 to 5,588 s each on 4 vCPUs (AMD EPYC).", "r²SCAN+rVV10 relaxation in VASP, 6 runs (100 atoms): 448 to 1,775 s each on 16 vCPUs (AMD EPYC, Intel Xeon).", "r²SCAN response to a field in VASP, 3 runs (100 atoms): 1,472 to 1,981 s each on 16 vCPUs (AMD EPYC).", "r²SCAN+rVV10 force constants in VASP, 3 runs (100 atoms): 628 to 820 s each on 16 vCPUs (AMD EPYC, Intel Xeon).", "r²SCAN+rVV10 elastic constants in VASP, 6 runs (100 atoms): 889 to 2,487 s each on 16 vCPUs (AMD EPYC).", "HSE06 levels in VASP, 4 runs (100 atoms): 69 to 192 s each on 16 vCPUs (AMD EPYC, Intel Xeon).", "r²SCAN optical spectrum in VASP, 4 runs (100 atoms): 334 to 538 s each on 16 vCPUs (AMD EPYC).", "r²SCAN response to a field in VASP, with no result: 89 s on 16 vCPUs (AMD EPYC)."]}